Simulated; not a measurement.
{"series": "Permittivity and gap: rutile TiO₂ with 2 Sc for Ti and 1 O vacancy in 8 formula units, in the lowest arrangement found, as a (110) film under biaxial strain", "what_changes": "the strain", "about": "These values are gathered from the members' own records, and the series may have further members that aren't given here. A pair of members is compared in the methods that have both. The methods disagree on it if two put it in opposite orders, each by more than any stated margin, and it's otherwise too close to tell if one is within that margin. Signs are counted likewise. A percentage is null where the mean size is within the margin. Agreement between methods doesn't show that they're right.", "quantities": [{"quantity": "1000 over the static permittivity normal to the film", "methods_and_checks": ["DFT in VASP at 0 K, in small ordered cells, from structures that the learned potential PET-MAD proposed. Each functional has its own relaxations. A ferroelectric cell's permittivity is that of one frozen domain. So a dopant or strain that makes it more polar can lower it here, and yet raise it at room temperature, by bringing the Curie point nearer. No such permittivity has a check against measurements. Of the checks against measurements that bear on such cells, r²SCAN+rVV10 passed 1 and missed 4, as the members' records say. It missed the check of changes with doping and alloying. A doped cell is one arrangement in one shape of cell, either of which can decide the sign of a change. Undoped rutile TiO₂ is much too soft here. Its permittivity in r²SCAN+rVV10 is about 270 along a and 440 along c, against a measured 90 and 167 at room temperature, and 115 and 251 at 4 K (Samara and Peercy). So it probably turns polar too readily with strain or dopants. In PBEsol even the stress-free crystal distorts, by its vibration at (½, ½, ¼), which the real one doesn't."], "members": [{"member": "−2%", "note": "As the cell repeats, its added Sc atoms form endless sheets of sites under 4.7 Å apart. By formal charges, its ions' shifts give a polarisation in µC/cm² of 10.1 in r²SCAN+rVV10, 10.1 in PBEsol and 9.8 in the LDA. Its own record lists a doubt.", "r²SCAN+rVV10": 58.9, "PBEsol": 56.1, "LDA": 56.3}, {"member": "0%", "note": "As the cell repeats, its added Sc atoms form endless sheets of sites under 4.7 Å apart. By formal charges, its ions' shifts give a polarisation in µC/cm² of 7.6 in r²SCAN+rVV10, 8 in PBEsol and 6.5 in the LDA. Its own record lists a doubt.", "r²SCAN+rVV10": 52.4, "PBEsol": 52.1, "LDA": 47.8}, {"member": "+2%", "note": "As the cell repeats, its added Sc atoms form endless sheets of sites under 4.7 Å apart. By formal charges, its ions' shifts give a polarisation in µC/cm² of 5.4 in r²SCAN+rVV10, 5.4 in PBEsol and 3.9 in the LDA. Its own record lists a doubt.", "r²SCAN+rVV10": 44.0, "PBEsol": 41.9, "LDA": 39.9}], "agreement": {"margin": 0.6, "all methods": {"on_each_member's_sign": {"agree": 3, "disagree": 0}, "on_each_pair's_order": {"agree": 3, "disagree": 0}}, "PBEsol against r²SCAN+rVV10": {"on_each_member's_sign": {"agree": 3, "disagree": 0}, "on_each_pair's_order": {"agree": 3, "disagree": 0}, "mean_difference": -1.73, "mean_absolute_difference_as_percent_of_the_mean_size": 3.3, "mean_absolute_difference_in_changes_between_members_as_percent_of_their_mean_size": 16.8}, "LDA against r²SCAN+rVV10": {"on_each_member's_sign": {"agree": 3, "disagree": 0}, "on_each_pair's_order": {"agree": 3, "disagree": 0}, "mean_difference": -3.77, "mean_absolute_difference_as_percent_of_the_mean_size": 7.3, "mean_absolute_difference_in_changes_between_members_as_percent_of_their_mean_size": 13.4}}}, {"quantity": "1000 over the mean static permittivity", "methods_and_checks": ["DFT in VASP at 0 K, in small ordered cells, from structures that the learned potential PET-MAD proposed. Each functional has its own relaxations. A ferroelectric cell's permittivity is that of one frozen domain. So a dopant or strain that makes it more polar can lower it here, and yet raise it at room temperature, by bringing the Curie point nearer. No such permittivity has a check against measurements. Of the checks against measurements that bear on such cells, r²SCAN+rVV10 passed 1 and missed 4, as the members' records say. It missed the check of changes with doping and alloying. A doped cell is one arrangement in one shape of cell, either of which can decide the sign of a change. Undoped rutile TiO₂ is much too soft here. Its permittivity in r²SCAN+rVV10 is about 270 along a and 440 along c, against a measured 90 and 167 at room temperature, and 115 and 251 at 4 K (Samara and Peercy). So it probably turns polar too readily with strain or dopants. In PBEsol even the stress-free crystal distorts, by its vibration at (½, ½, ¼), which the real one doesn't."], "members": [{"member": "−2%", "note": "As the cell repeats, its added Sc atoms form endless sheets of sites under 4.7 Å apart. By formal charges, its ions' shifts give a polarisation in µC/cm² of 10.1 in r²SCAN+rVV10, 10.1 in PBEsol and 9.8 in the LDA. Its own record lists a doubt.", "r²SCAN+rVV10": 36.5, "PBEsol": 34.9, "LDA": 36.3}, {"member": "0%", "note": "As the cell repeats, its added Sc atoms form endless sheets of sites under 4.7 Å apart. By formal charges, its ions' shifts give a polarisation in µC/cm² of 7.6 in r²SCAN+rVV10, 8 in PBEsol and 6.5 in the LDA. Its own record lists a doubt.", "r²SCAN+rVV10": 26.3, "PBEsol": 25.0, "LDA": 26.6}, {"member": "+2%", "note": "As the cell repeats, its added Sc atoms form endless sheets of sites under 4.7 Å apart. By formal charges, its ions' shifts give a polarisation in µC/cm² of 5.4 in r²SCAN+rVV10, 5.4 in PBEsol and 3.9 in the LDA. Its own record lists a doubt.", "r²SCAN+rVV10": 8.2, "PBEsol": 9.6, "LDA": 11.7}], "agreement": {"margin": 0.5, "all methods": {"on_each_member's_sign": {"agree": 3, "disagree": 0}, "on_each_pair's_order": {"agree": 3, "disagree": 0}}, "PBEsol against r²SCAN+rVV10": {"on_each_member's_sign": {"agree": 3, "disagree": 0}, "on_each_pair's_order": {"agree": 3, "disagree": 0}, "mean_difference": -0.5, "mean_absolute_difference_as_percent_of_the_mean_size": 6.1, "mean_absolute_difference_in_changes_between_members_as_percent_of_their_mean_size": 10.6}, "LDA against r²SCAN+rVV10": {"on_each_member's_sign": {"agree": 3, "disagree": 0}, "on_each_pair's_order": {"agree": 3, "disagree": 0}, "mean_difference": 1.2, "mean_absolute_difference_as_percent_of_the_mean_size": 5.6, "mean_absolute_difference_in_changes_between_members_as_percent_of_their_mean_size": 13.1}}}, {"quantity": "the permittivity between fields of ±1 MV/cm normal to the film", "methods_and_checks": ["DFT in VASP at 0 K, in small ordered cells, from structures that the learned potential PET-MAD proposed. Each functional has its own relaxations. Of the checks against measurements that bear on such cells, r²SCAN+rVV10 passed none and missed 1, as the members' records say. A doped cell is one arrangement in one shape of cell, either of which can decide the sign of a change."], "members": [{"member": "−2%", "note": "As the cell repeats, its added Sc atoms form endless sheets of sites under 4.7 Å apart. Its own record lists a doubt.", "r²SCAN+rVV10": 17.0, "PBEsol": 17.8, "LDA": 17.7}, {"member": "0%", "note": "As the cell repeats, its added Sc atoms form endless sheets of sites under 4.7 Å apart. Its own record lists a doubt.", "r²SCAN+rVV10": 19.1, "PBEsol": 19.2, "LDA": 20.9}, {"member": "+2%", "note": "As the cell repeats, its added Sc atoms form endless sheets of sites under 4.7 Å apart. Its own record lists a doubt.", "r²SCAN+rVV10": 22.8, "PBEsol": 24.1, "LDA": 25.2}], "agreement": {"margin": 0.7, "all methods": {"on_each_member's_sign": {"agree": 3, "disagree": 0}, "on_each_pair's_order": {"agree": 3, "disagree": 0}}, "PBEsol against r²SCAN+rVV10": {"on_each_member's_sign": {"agree": 3, "disagree": 0}, "on_each_pair's_order": {"agree": 3, "disagree": 0}, "mean_difference": 0.733, "mean_absolute_difference_as_percent_of_the_mean_size": 3.7, "mean_absolute_difference_in_changes_between_members_as_percent_of_their_mean_size": 20.7}, "LDA against r²SCAN+rVV10": {"on_each_member's_sign": {"agree": 3, "disagree": 0}, "on_each_pair's_order": {"agree": 3, "disagree": 0}, "mean_difference": 1.63, "mean_absolute_difference_as_percent_of_the_mean_size": 8.3, "mean_absolute_difference_in_changes_between_members_as_percent_of_their_mean_size": 29.3}}}, {"quantity": "the gap, in eV", "methods_and_checks": ["DFT in VASP at 0 K, in small ordered cells, from structures that the learned potential PET-MAD proposed. Each functional has its own relaxations, but for the hybrids and any G₀W₀, which are on the r²SCAN+rVV10 structures. Of the checks against measurements that bear on such cells, HSE06 passed 1 and missed none, as the members' records say. A doped cell is one arrangement in one shape of cell, either of which can decide the sign of a change."], "members": [{"member": "−2%", "note": "As the cell repeats, its added Sc atoms form endless sheets of sites under 4.7 Å apart. Its own record lists a doubt.", "r²SCAN+rVV10": 2.89, "PBEsol": 2.51, "LDA": 2.42, "HSE06": 4.14, "dielectric-dependent hybrid": 4.14}, {"member": "0%", "note": "As the cell repeats, its added Sc atoms form endless sheets of sites under 4.7 Å apart. Its own record lists a doubt.", "r²SCAN+rVV10": 2.69, "PBEsol": 2.32, "LDA": 2.26, "HSE06": 3.93, "dielectric-dependent hybrid": 3.88}, {"member": "+2%", "note": "As the cell repeats, its added Sc atoms form endless sheets of sites under 4.7 Å apart. Its own record lists a doubt.", "r²SCAN+rVV10": 2.52, "PBEsol": 2.17, "LDA": 2.12, "HSE06": 3.75, "dielectric-dependent hybrid": 3.66}], "agreement": {"margin": 0.02, "all methods": {"on_each_member's_sign": {"agree": 3, "disagree": 0}, "on_each_pair's_order": {"agree": 3, "disagree": 0}}, "PBEsol against r²SCAN+rVV10": {"on_each_member's_sign": {"agree": 3, "disagree": 0}, "on_each_pair's_order": {"agree": 3, "disagree": 0}, "mean_difference": -0.367, "mean_absolute_difference_as_percent_of_the_mean_size": 13.6, "mean_absolute_difference_in_changes_between_members_as_percent_of_their_mean_size": 8.1}, "LDA against r²SCAN+rVV10": {"on_each_member's_sign": {"agree": 3, "disagree": 0}, "on_each_pair's_order": {"agree": 3, "disagree": 0}, "mean_difference": -0.433, "mean_absolute_difference_as_percent_of_the_mean_size": 16.0, "mean_absolute_difference_in_changes_between_members_as_percent_of_their_mean_size": 18.9}, "HSE06 against r²SCAN+rVV10": {"on_each_member's_sign": {"agree": 3, "disagree": 0}, "on_each_pair's_order": {"agree": 3, "disagree": 0}, "mean_difference": 1.24, "mean_absolute_difference_as_percent_of_the_mean_size": 45.9, "mean_absolute_difference_in_changes_between_members_as_percent_of_their_mean_size": 5.4}, "dielectric-dependent hybrid against r²SCAN+rVV10": {"on_each_member's_sign": {"agree": 3, "disagree": 0}, "on_each_pair's_order": {"agree": 3, "disagree": 0}, "mean_difference": 1.19, "mean_absolute_difference_as_percent_of_the_mean_size": 44.2, "mean_absolute_difference_in_changes_between_members_as_percent_of_their_mean_size": 29.7}}}]}